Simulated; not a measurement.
{"formula": "K3Al2(AsO4)3", "space_group": "Pna2_1", "property": "relaxed structure and formation energy", "method": {"name": "r²SCAN", "program": "dft", "known_error": "On oxides and halides in our tests, it missed measured formation enthalpies by 0.07 eV per atom and volumes by 1% on average. Its competing phases and elements may have used any of our builds. Put on one zero, their energies agreed within 0.13 meV per atom in nine of ten, but about one magnetic run in fifty ended in another state."}, "notes": ["A learned potential took the relaxation's first steps, and DFT finished it. No distortion of lower symmetry was looked for, except any that an order of spins or orbitals brings, so the crystal may be unstable against one.", "The hull is built from a list of measured and predicted phases of these elements, in the same method. Most of those were relaxed by a learned potential and then loosely by DFT, which in a few left the potential's cell as it was.", "A label such as K1 counts that element's sites, in the structure's order.", "The formation energy is relative to bcc K, fcc Al, black As (not its usual form) and O₂ molecules.", "Our list of phases has no other structure of this formula, so none was compared.", "The gap in r²SCAN is typically 20 to 30% too narrow, by our tests."], "values": {"formation_energy_eV_per_atom": -2.108, "energy_above_hull_meV_per_atom": 9, "cohesive_energy_eV_per_atom": 4.73, "band_gap_eV": 4.21, "gap_is_direct": true, "least_direct_gap_eV": 4.21, "density_g_per_cm3": 2.91, "volume_Å3_per_atom": 16.77, "magnetic_order": "none", "dimensions_of_bonding": 3, "is_polar": true, "nearest_neighbours_Å": {"As–O": 1.64, "Al–O": 1.74, "K–O": 2.6}, "neighbours": {"K1": "8 O (7 at 2.67 to 3.01 and 1 at 3.42 Å) [1 more O at 3.78 Å]", "K2": "8 O at 2.64 to 3.29 Å [1 more O at 3.63 Å]", "K3": "5 O (4 at 2.60 to 2.80 and 1 at 3.33 Å) [1 more O at 3.53 Å]", "Al1 and Al2": "4 O at 1.74 to 1.77 Å [AlO₄ tetrahedron, angles 103 to 119°]", "As1, As2 and As3": "4 O at 1.64 to 1.74 Å [AsO₄ tetrahedron, angles 101 to 116°]", "O1, O2 and O10": "1 As at 1.69 to 1.70 Å, 1 Al at 1.74 to 1.77 Å (As–O–Al 133 to 143°) and 1 K at 3.00 to 3.33 Å", "O3": "1 As at 1.70 Å, 1 Al at 1.75 Å (As–O–Al 130°) and 1 K at 3.42 Å", "O4, O7 and O12": "1 As at 1.65 to 1.66 Å and 3 K at 2.60 to 3.01 Å", "O5, O8 and O9": "1 As at 1.70 to 1.74 Å, 1 Al at 1.74 to 1.76 Å (As–O–Al 122 to 133°) and 1 K at 2.80 to 2.95 Å", "O6": "1 As at 1.64 Å and 3 K (1 at 2.67, 1 at 2.75 and 1 at 3.13 Å)", "O11": "1 As at 1.70 Å, 1 Al at 1.75 Å (As–O–Al 140°) and 2 K at 2.90 and 3.29 Å"}, "shortest_distances_of_other_pairs_Å": {"K–As": 3.4, "K–K": 3.75, "K–Al": 3.79}, "lowest_mixture_of_other_formulas": [{"formula": "K2Al2O(AsO4)2", "space_group": "Pnma", "share_of_atoms": 0.6, "formation_energy_eV_per_atom": -2.265, "structure_is_by_analogy": true}, {"formula": "KAlAs2O7", "space_group": "P-1", "share_of_atoms": 0.22, "formation_energy_eV_per_atom": -1.978, "structure_is_from": "the Materials Project"}, {"formula": "K5As3O10", "space_group": "P2_12_12_1", "share_of_atoms": 0.18, "formation_energy_eV_per_atom": -1.796, "structure_is_from": "the Materials Project"}], "energy_above_that_mixture_meV_per_atom": 9}, "measured": ["Measured at 100 K: a = 8.794 Å, b = 17.440 Å and c = 8.661 Å (Stöger and Weil, Acta Crystallographica E, 2012; COD 2233459). The relaxed volume is 1.0% larger. In the measured cell, the relaxed fractional coordinates put every atom within 0.03 Å of its measured place.", "Measured: volume 16.60 Å³/atom (100 K, diffraction)."], "structure": {"cell": {"a": 8.84, "b": 17.465, "c": 8.692}, "sites": [["K", "4a", 0.0091, 0.097, 0], ["K", "4a", 0.0497, 0.8548, 0.0317], ["K", "4a", 0.1788, 0.4895, 0.7235], ["Al", "4a", 0.1319, 0.3324, 0.1855], ["Al", "4a", 0.1523, 0.6605, 0.1947], ["As", "4a", 0.1559, 0.2845, 0.8404], ["As", "4a", 0.2069, 0.6864, 0.8292], ["As", "4a", 0.2356, 0.9974, 0.7555], ["O", "4a", 0.0187, 0.29, 0.7045], ["O", "4a", 0.0247, 0.6584, 0.8072], ["O", "4a", 0.0686, 0.2906, 0.0139], ["O", "4a", 0.0742, 0.0314, 0.6867], ["O", "4a", 0.1203, 0.5628, 0.2205], ["O", "4a", 0.171, 0.1269, 0.2528], ["O", "4a", 0.2115, 0.8488, 0.3091], ["O", "4a", 0.2089, 0.4216, 0.1423], ["O", "4a", 0.2176, 0.1923, 0.8339], ["O", "4a", 0.2201, 0.779, 0.7701], ["O", "4a", 0.2346, 0.6913, 0.0221], ["O", "4a", 0.233, 0.9735, 0.9398]], "relaxed_in": "r²SCAN", "before_relaxation": {"source": "a measured one from the Crystallography Open Database", "space_group": "Pna2_1", "cell": {"a": 8.794, "b": 17.44, "c": 8.661}, "sites": [["K", "4a", 0.0102, 0.0978, 0], ["K", "4a", 0.0497, 0.855, 0.0313], ["K", "4a", 0.1816, 0.4889, 0.7246], ["Al", "4a", 0.132, 0.3323, 0.1848], ["Al", "4a", 0.1515, 0.6599, 0.1937], ["As", "4a", 0.1569, 0.2843, 0.8395], ["As", "4a", 0.2068, 0.6864, 0.8284], ["As", "4a", 0.2361, 0.9971, 0.7552], ["O", "4a", 0.0201, 0.291, 0.7035], ["O", "4a", 0.0254, 0.6582, 0.8052], ["O", "4a", 0.0693, 0.2906, 0.0126], ["O", "4a", 0.0741, 0.0313, 0.6876], ["O", "4a", 0.12, 0.5623, 0.2202], ["O", "4a", 0.1701, 0.1271, 0.2524], ["O", "4a", 0.2091, 0.8482, 0.3093], ["O", "4a", 0.2097, 0.4215, 0.1422], ["O", "4a", 0.2176, 0.1921, 0.8326], ["O", "4a", 0.2204, 0.7786, 0.7698], ["O", "4a", 0.2335, 0.6907, 0.0211], ["O", "4a", 0.2341, 0.973, 0.9396]]}}, "notes_on_the_results": {"notes": ["Through its 4 O, each Al shares corners with 4 As. Through their 4 O, As1 and As2 each share corners with 3 Al. Through its 4 O, As3 shares corners with 2 Al. That count leaves out K.", "The relaxed crystal is itself among the listed phases, one from the Materials Project, and the Materials Project or the COD lists a sample in its space group.", "No moments survive from a start with parallel spins.", "The band gap is direct, at Γ."]}, "run_times": {"relaxation_and_ground_state": ["The learned potential PET-MAD, first guess at the structure, which DFT may not use (80 atoms): 21 s on 4 vCPUs (Intel Xeon).", "r²SCAN single point, 2 runs (80 atoms): 31 s (36 k-points) and 39 s (8 k-points, spin-polarised) on 16 vCPUs (AMD EPYC).", "r²SCAN relaxation (80 atoms, 8 k-points, 5 steps): 25 s on 16 vCPUs (AMD EPYC).", "r²SCAN single point with band energies, 2 runs (80 atoms, 8 k-points): 22 s (bands at 4 k-points) and 51 s (bands at 28 k-points) on 16 vCPUs (AMD EPYC).", "Together these used 46 vCPU-minutes."]}}